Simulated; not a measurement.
{"formula": "Zr3Rh2PdZn3", "space_group": "P-62m", "property": "Bader charges", "method": {"name": "r²SCAN, with Bader's analysis of the density", "program": "our DFT code", "known_error": "In our tests on over 100 crystals, our DFT code's and VASP's mean charges of an element differed by 0.01 e in the median, and by about 0.3 e at most, in perchlorates, where our DFT code's match a calculation with all the electrons."}, "notes": ["A Bader charge is not an oxidation state: in a salt it's usually smaller, and in an alloy it also counts how the atoms share the space.", "Our own script averages the atoms' charges, and gives any maximum of the density on a bond between two like atoms of a non-metal or metalloid to those atoms.", "Electrons between the atoms, as in an electride, count as an atom's unless the density has a maximum there."], "structure": {"cell": {"a": 7.17, "c": 3.416}, "sites": [["Zr", "3f", 0.407, 0, 0], ["Rh", "2d", "1/3", "2/3", 0.5], ["Pd", "1a", 0, 0, 0], ["Zn", "3g", 0.7342, 0, 0.5]], "relaxed_in": "r²SCAN", "starting_structure": "a calculated one from the Open Quantum Materials Database"}, "values": {"mean_charges_e": {"Zr": 1.61, "Rh": -1.66, "Pd": -1.07, "Zn": -0.15}, "mean_basin_volumes_Å3": {"Zr": 14.2, "Rh": 22.1, "Pd": 20.0, "Zn": 15.2}}, "ground_state": {"method": "r²SCAN", "program": "our DFT code", "energy_above_hull_meV_per_atom": 8, "magnetic_order": "none"}, "run_times": {"this_property": ["Our DFT code, r²SCAN single point with Bader charges (9 atoms, 735 k-points): 31 s on 4 vCPUs (AMD EPYC)."]}}